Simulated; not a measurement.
{"formula": "La4Cu3Si", "space_group": "Pmm2", "property": "electric field gradients and quadrupole couplings", "method": {"name": "r²SCAN", "program": "dft", "known_error": "These runs use the DFT code's usual PAW data, as the ground state did."}, "notes": ["The gradients are for atoms at rest. Vzz is the tensor's principal value of largest size. A coupling is the size of eQVzz/h, for the isotope's tabulated quadrupole moment Q (Stone, IAEA, INDC(NDS)-0833, 2021). A site's number counts its element's sites in the structure's order.", "The gradients are those of the magnetic state, whose order, uneven filling of the orbitals or slight distortion can give a site a gradient or an asymmetry that the structure's symmetry forbids. Where it makes a site's atoms differ, the largest is given. An NQR line leaves out the hyperfine field of that order, which would split it.", "The remaining notes are on the crystal's structure and ground state.", "r²SCAN can give a metal moments that are too large, or that the real one lacks, and can choose the wrong order."], "caution": "Some of these results are doubtful; see the notes after them.", "values": {"sites": {"La1": {"Vzz_1e21_V_per_m2": 13.9, "asymmetry": 0.05, "isotope": "139La", "quadrupole_coupling_size_MHz": 69.5, "highest_NQR_line_MHz": 14.9}, "La2": {"Vzz_1e21_V_per_m2": 2.72, "asymmetry": 0.58, "isotope": "139La", "quadrupole_coupling_size_MHz": 13.5, "highest_NQR_line_MHz": 2.8}, "La3": {"Vzz_1e21_V_per_m2": 5.49, "asymmetry": 0.5, "isotope": "139La", "quadrupole_coupling_size_MHz": 27.3, "highest_NQR_line_MHz": 5.7}, "La4": {"Vzz_1e21_V_per_m2": 1.44, "asymmetry": 0.2, "isotope": "139La", "quadrupole_coupling_size_MHz": 7.15, "highest_NQR_line_MHz": 1.53}, "Cu1": {"Vzz_1e21_V_per_m2": 3.95, "asymmetry": 0.8, "Vzz_axis": "along a", "isotope": "63Cu", "quadrupole_coupling_size_MHz": 21.0, "highest_NQR_line_MHz": 11.6}, "Cu2": {"Vzz_1e21_V_per_m2": 3.6, "asymmetry": 0.98, "isotope": "63Cu", "quadrupole_coupling_size_MHz": 19.2, "highest_NQR_line_MHz": 11.0}, "Cu3": {"Vzz_1e21_V_per_m2": 6.46, "asymmetry": 0.49, "Vzz_axis": "along a", "isotope": "63Cu", "quadrupole_coupling_size_MHz": 34.3, "highest_NQR_line_MHz": 17.8}, "Si": {"Vzz_1e21_V_per_m2": -1.26, "asymmetry": 0.54}}}, "structure": {"cell": {"a": 4.207, "b": 4.273, "c": 11.337}, "sites": [["La", "1a", 0, 0, 0], ["La", "1b", 0, 0.5, 0.289], ["La", "1c", 0.5, 0, 0.5053], ["La", "1d", 0.5, 0.5, 0.7904], ["Cu", "1a", 0, 0, 0.7073], ["Cu", "1b", 0, 0.5, 0.5894], ["Cu", "1c", 0.5, 0, 0.1975], ["Si", "1d", 0.5, 0.5, 0.0812]], "relaxed_in": "r²SCAN", "starting_structure": "a calculated one from the Alexandria database"}, "ground_state": {"method": "r²SCAN", "program": "dft", "energy_above_hull_meV_per_atom": 45, "magnetic_order": "antiferromagnetic", "kind_of_order_is_decided_in_this_method": false}, "notes_on_the_results": {"notes": ["By Löwdin's projections in the DFT code, Cu1's d orbitals hold 9.71 electrons, and dxy + dx²−y² − (dxz + dyz)/2 − dz² is 0.00, with z along the axis of Vzz; Cu2's d orbitals hold 9.71 electrons, and dxy + dx²−y² − (dxz + dyz)/2 − dz² is +0.01, with z along the axis of Vzz; Cu3's d orbitals hold 9.68 electrons, and dxy + dx²−y² − (dxz + dyz)/2 − dz² is −0.01, with z along the axis of Vzz. These counts move charge from anions to cations, so they compare only between sites with like neighbours, and to about 0.03 electron. A positive imbalance makes Vzz more positive, but uneven p orbitals, which aren't counted, often outweigh it.", "At La1, La2, La3, La4 and Si, a coarser mesh of k-points may change the gradient by up to a quarter, or by 0.04 × 10²¹ V/m² where it is small.", "Where the asymmetry is near 1, Vzz's sign and axis say little."]}, "run_times": {"this_property": ["r²SCAN single point with electric field gradients (16 atoms, 440 k-points, spin-polarised): 4.8 min on 16 vCPUs (Intel Xeon).", "r²SCAN single point with electric field gradients on a coarser k-mesh as a check (16 atoms, 252 k-points, spin-polarised): 3.2 min on 16 vCPUs (Intel Xeon).", "r²SCAN single point (16 atoms, 252 k-points, spin-polarised): 9.5 min on 16 vCPUs (AMD EPYC).", "Together these used 4.7 vCPU-hours."]}}